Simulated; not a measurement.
{"subject": "ZnSe with As on 3.12% of the Se sites (6.9×10²⁰ cm⁻³)", "series": ["Dopants on 3.12% of the Se sites of ZnSe (6.9×10²⁰ cm⁻³)", "As on Se in ZnSe"], "host": {"name": "ZnSe", "space_group": "F-43m", "conventional_vectors_ang": {"a": [5.667, 0.0, 0.0], "b": [0.0, 5.667, 0.0], "c": [0.0, 0.0, 5.667]}, "about": "Its lattice was relaxed beforehand in our DFT code, with r²SCAN.", "conduction_edge_at": "Γ", "valence_edge_at": "Γ"}, "cell": {"about": "One neutral dopant in a periodic cell with the undoped lattice, so the dopants form an ordered array, all of them substitutional, with no pairs, clusters or compensating defects. It doesn't show whether so much can be dissolved, or how much of it would be active in a real sample. In particular, one neutral dopant can't form a negative DX centre by taking another's electron.", "formula": "Zn32Se31As", "nearest_dopants_apart_ang": 11.3, "vectors_ang": [[11.333, 0.0, 0.0], [0.0, 11.333, 0.0], [0.0, 0.0, 11.333]]}, "structure": {"method": "r²SCAN in VASP 6.6.1 (our patched build), on a k-mesh of 3×3×3, through Γ, with our own optimiser. PBEsol first relaxed 6 starts with no symmetry in a cell of 64 atoms: the dopant on its site, with its neighbours moved out or in, with a bond broken in either of two ways, and shaken. r²SCAN then relaxed the lowest few there, each with the symmetry that it nearly had, and the best once more with no symmetry and a bond stretched. A form with less symmetry is taken only if it's lower by about 0.03 eV. In r²SCAN, a dopant whose valence differs from the replaced atom's began with a moment, and unless one is given lost it, or was lower without it. A hybrid's own relaxation, which wasn't run, might trap a carrier that this leaves free.", "site": "Se site, beside 4 Zn", "point_group": "-43m", "keeps_the_site's_symmetry": true, "dopant's_move_ang": 0.0, "bonds_ang": ["Zn 2.388", "Zn 2.388", "Zn 2.388", "Zn 2.388"], "the_replaced_atom's_bonds_ang": ["Zn 2.454", "Zn 2.454", "Zn 2.454", "Zn 2.454"], "atoms_near_the_dopant_ang": ["As 0.000 0.000 0.000", "Zn 1.379 -1.379 1.379", "Zn 1.379 1.379 -1.379", "Zn -1.379 -1.379 -1.379", "Zn -1.379 1.379 1.379", "Se -0.005 2.836 2.836", "Se 0.005 2.836 -2.836", "Se 0.005 -2.836 2.836", "Se -0.005 -2.836 -2.836", "Se 2.836 -0.005 2.836", "Se 2.836 0.005 -2.836", "Se 2.836 2.836 -0.005", "Se 2.836 -2.836 0.005", "Se -2.836 0.005 2.836", "Se -2.836 -0.005 -2.836", "Se -2.836 2.836 0.005", "Se -2.836 -2.836 -0.005"]}, "lattice_strain": {"method": "r²SCAN in VASP 6.6.1 (our patched build): the doped cell's stress, less the undoped cell's and corrected for the plane waves' cutoff and the forces left on its atoms, over the host's stiffness. This is the strain that would free the cell, to first order, averaged over the dopant's orientations. It includes the free carriers' own effect. The bands below are at the undoped lattice, and the gap's further change is the undoped host's under this strain, in r²SCAN.", "known_error": "Against measured lattices, for 17 dopants in Si, Ge, diamond, GaAs, GaSb and two oxides, the median error in the strain over the dopants' density was 0.25 Å³, or 9%, with every sign right, which passed our check. In those oxides, Nb's in SrTiO₃ was 1% too large, and Sn's in In₂O₃ 37% too small. It has no layered host.", "mean_linear_strain_percent": -0.014, "linear_strain_over_the_dopants'_density_ang3": -0.2, "gap's_further_change_eV": 0.002}, "bands": {"method": "Each method is a self-consistent run in VASP 6.6.1 (our patched build) on the structure above, with a Gaussian smearing of 0.08 eV and no spin–orbit coupling. Our own script unfolds its orbitals by projecting them on the host's Bloch states. A doped cell's band edge is where most of the weight of the host's edge state has gone, so the dopant's own states may lie in the gap beyond it. Where the dopant splits degenerate states, an edge or valley is the mean of those that fold onto one k-point of the cell. Changes are from the same cell with no dopant, and an edge's own shift is against the mean potential at the cores of the host's atoms beyond the dopant's neighbours. A share on an atom is that of the weight within all the atoms' spheres. Carriers count as free where over half of their orbital (or 35%, if that gives a whole number of them) lies on the host's few states nearest the edge, or nearly all on its nearest dozen, and the edge itself holds some. Two filled orbitals that share one such state evenly count as one. The plane waves reach 430 eV, with the PAW files As_GW, Se_GW and Zn_GW. The undoped host's Fermi surface for that many carriers comes from fine k-meshes of its primitive cell, in the same method, at 0 K, and gives the rigid bands' values. The unfolded band's shift and slope at 4 pairs of k-points then give the values with the dopant, and those with the same carriers in a uniform background in its place. Those points lie away from the array's Bragg planes, on HSE06's surface for the nearest of 0.5, 1, 2 or 3 carriers in the cell. An ordered array also slows an orbital just by mixing in the host's states that it folds nearby, as a random alloy wouldn't. So the slope is divided by that which the same mixture of up to 14 of the nearest would have in the rigid bands. The Fermi level and the edges keep the array's repulsion between those states, except among nearly level ones, whose mean is taken. The optical mass is ne²/ε₀ωp², with ωp unscreened, so a measured plasma edge lies lower by about √ε∞. It has no enhancement by phonons. None of these functionals has the carriers' dynamical screening, which narrows a real doped crystal's gap, and only the hybrid has part of their exchange. The absorption edge is the lowest vertical transition that the carriers don't block, whether or not it's allowed, with no excitons or band tails. The band that holds no carriers is taken to shift as its edge does.", "known_error": "The masses missed our check against measured plasma energies: for 10 pairs of host and dopant, HSE06's median error was 32%, and the meta-GGAs' 19 to 34%. In HSE06, Mo in In₂O₃ got no mass, and counts as a miss. P in Ge was within 1%, Sn in In₂O₃ about 10% too light, C in GaAs 45% too heavy, and Nb in SrTiO₃ 65% too light. Two labs' masses for Al in ZnO themselves differ by a factor of 1.8. The rise of the absorption edge, or of the Fermi level over the valence edge, missed our check: for 10 donors in oxides and GaN, HSE06's was always above the measured one, by a median of 0.24 eV, or 82%, and the meta-GGAs' by 0.23 to 0.29 eV. It had the right order in 39 of the 41 pairs of one lab's samples that differ by over 0.05 eV. The gap's narrowing by carriers missed our check: for Si in β-Ga₂O₃ and Zn in GaAs, HSE06 gave only about 12% of that inferred from measurements, and the meta-GGAs about 5%. In our tests on F in ZnO and Al in Si, a cutoff of 620 eV with finer grids moved the meta-GGAs' change of gap, Fermi level and mass by at most 1%. For Al in 54 atoms of Si, a finer k-mesh moved HSE06's by 3%, 1% and under 1%. The array's shape matters. For 147 dopants in two shapes of cell, scaled to one concentration, r²SCAN's change of gap differed by a median of 0.012 eV (28% of it), and for one in ten by over 0.04 eV, or more than its own size. Between two shapes of cell, for 120 donors and acceptors in r²SCAN, the dopant's effect on the Fermi level differed by a median of 0.006 eV (2% of its depth), and for one in ten by over 0.04 eV (9%). Its effect on the mass differed by under 4% of the mass for nine in ten. ", "r²SCAN, a meta-GGA": {"k_mesh": "6×6×6, shifted off Γ", "spin": "It was started with a moment, and lost it.", "outcome": "Each dopant gives 1 free hole to the host's valence band, or 6.9×10²⁰ cm⁻³.", "undoped_gap_eV": 1.851, "gap_change_eV": -0.114, "conduction_edge": {"shift_eV": 0.074, "weight_kept_percent": 99, "on_the_dopant_percent": 1.3}, "valence_edge": {"shift_eV": 0.188, "weight_kept_percent": 80, "on_the_dopant_percent": 13.0, "split_between": [{"shift_eV": -0.377, "weight_percent": 19}, {"shift_eV": 0.189, "weight_percent": 80}]}, "free_holes": {"with_the_dopant": {"fermi_level_below_the_valence_edge_eV": 0.107, "fermi_level_below_the_conduction_edge_eV": 1.844, "optical_mass_in_electron_masses": 0.706, "unscreened_plasma_energy_eV": 1.16}, "undoped_in_a_uniform_background": {"gap_change_eV": 0.019, "fermi_level_below_the_valence_edge_eV": 0.143, "absorption_edge's_rise_eV": 0.284, "optical_mass_in_electron_masses": 0.69, "unscreened_plasma_energy_eV": 1.17}, "undoped_with_rigid_bands": {"fermi_level_below_the_valence_edge_eV": 0.143, "absorption_edge's_rise_eV": 0.265, "optical_mass_in_electron_masses": 0.686, "unscreened_plasma_energy_eV": 1.18, "states_at_the_fermi_level_per_eV_cm3": 7.3e+21}, "rigid_bands'_change_with_spin_orbit_coupling": {"fermi_level's_depth_eV": 0.086, "optical_mass_percent": 22}}, "band_at_the_fermi_surface": {"slope_over_the_undoped_band's": 0.97, "at_each_pair_of_k_points": [0.99, 0.99, 0.96, 0.96], "with_only_the_seven_nearest_put_down_to_the_array": 0.86, "with_the_array's_own_slowing": 0.72, "weight_kept_percent": 63, "on_the_dopant_percent": 16.0, "mostly_in_its_shell": "p", "on_the_replaced_atom_when_undoped_percent": 2.4}, "notes": ["It may also have a state with a moment, as another method does. Their energies weren't compared.", "The mass with the dopant is rough, and may change much with the cell, since the band keeps only 63% of its weight at the sampled k-points."]}, "TASK, a meta-GGA made for band gaps": {"k_mesh": "6×6×6, shifted off Γ", "spin": "It was started with a moment, and the array's moments are all parallel. An edge's level is the two spins' mean.", "outcome": "Each dopant gives 1 free hole to the host's valence band, or 6.9×10²⁰ cm⁻³.", "undoped_gap_eV": 2.813, "gap_change_eV": -0.138, "conduction_edge": {"shift_eV": 0.065, "weight_kept_percent": 99, "on_the_dopant_percent": 1.3, "minority_spin_over_majority_eV": 0.002}, "valence_edge": {"shift_eV": 0.203, "weight_kept_percent": 77, "on_the_dopant_percent": 13.0, "split_in_the_minority_spin_between": [{"shift_eV": -0.373, "weight_percent": 22}, {"shift_eV": 0.214, "weight_percent": 77}], "minority_spin_over_majority_eV": 0.022}, "free_holes": {"with_the_dopant": {"fermi_level_below_the_valence_edge_eV": 0.103, "fermi_level_below_the_conduction_edge_eV": 2.778, "optical_mass_in_electron_masses": 0.716, "unscreened_plasma_energy_eV": 1.15}, "undoped_in_a_uniform_background": {"gap_change_eV": 0.019, "fermi_level_below_the_valence_edge_eV": 0.145, "absorption_edge's_rise_eV": 0.28, "optical_mass_in_electron_masses": 0.689, "unscreened_plasma_energy_eV": 1.17}, "undoped_with_rigid_bands": {"fermi_level_below_the_valence_edge_eV": 0.145, "absorption_edge's_rise_eV": 0.262, "optical_mass_in_electron_masses": 0.686, "unscreened_plasma_energy_eV": 1.18, "states_at_the_fermi_level_per_eV_cm3": 7.2e+21}}, "band_at_the_fermi_surface": {"slope_over_the_undoped_band's": 0.96, "at_each_pair_of_k_points": [0.98, 0.98, 0.94, 0.95], "with_only_the_seven_nearest_put_down_to_the_array": 0.84, "with_the_array's_own_slowing": 0.69, "weight_kept_percent": 61, "on_the_dopant_percent": 17.0, "mostly_in_its_shell": "p", "on_the_replaced_atom_when_undoped_percent": 2.4}, "notes": ["The mass with the dopant is rough, and may change much with the cell, since the band keeps only 60% of its weight at the sampled k-points."]}, "LAK, a meta-GGA made for gaps and bonding": {"k_mesh": "6×6×6, shifted off Γ", "spin": "It was started with a moment, and the array's moments are all parallel. An edge's level is the two spins' mean.", "outcome": "Each dopant gives 1 free hole to the host's valence band, or 6.9×10²⁰ cm⁻³.", "undoped_gap_eV": 2.323, "gap_change_eV": -0.128, "conduction_edge": {"shift_eV": 0.072, "weight_kept_percent": 99, "on_the_dopant_percent": 1.3, "minority_spin_over_majority_eV": 0.005}, "valence_edge": {"shift_eV": 0.2, "weight_kept_percent": 75, "on_the_dopant_percent": 13.0, "split_in_the_minority_spin_between": [{"shift_eV": -0.336, "weight_percent": 24}, {"shift_eV": 0.226, "weight_percent": 75}], "minority_spin_over_majority_eV": 0.051}, "free_holes": {"with_the_dopant": {"fermi_level_below_the_valence_edge_eV": 0.098, "fermi_level_below_the_conduction_edge_eV": 2.293, "optical_mass_in_electron_masses": 0.746, "unscreened_plasma_energy_eV": 1.13}, "undoped_in_a_uniform_background": {"gap_change_eV": 0.013, "fermi_level_below_the_valence_edge_eV": 0.14, "absorption_edge's_rise_eV": 0.27, "optical_mass_in_electron_masses": 0.713, "unscreened_plasma_energy_eV": 1.15}, "undoped_with_rigid_bands": {"fermi_level_below_the_valence_edge_eV": 0.141, "absorption_edge's_rise_eV": 0.258, "optical_mass_in_electron_masses": 0.709, "unscreened_plasma_energy_eV": 1.16, "states_at_the_fermi_level_per_eV_cm3": 7.4e+21}}, "band_at_the_fermi_surface": {"slope_over_the_undoped_band's": 0.96, "at_each_pair_of_k_points": [0.98, 0.98, 0.94, 0.95], "with_only_the_seven_nearest_put_down_to_the_array": 0.84, "with_the_array's_own_slowing": 0.69, "weight_kept_percent": 61, "on_the_dopant_percent": 17.0, "mostly_in_its_shell": "p", "on_the_replaced_atom_when_undoped_percent": 2.4}, "notes": ["The mass with the dopant is rough, and may change much with the cell, since the band keeps only 57% of its weight at the sampled k-points."]}, "no_result": {"HSE06": "It wasn't run in this cell."}}, "run_times": ["PBEsol relaxation of a doped cell in VASP, 6 runs (64 atoms): 471 to 810 s each on 8 vCPUs (AMD EPYC, Intel Xeon).", "r²SCAN relaxation of a doped cell in VASP, 3 runs (64 atoms): 1,010 to 10,060 s each on 32 vCPUs (AMD EPYC).", "r²SCAN bands of the doped cell in VASP, 2 runs (64 atoms): 828 to 2,158 s each on 32 vCPUs (AMD EPYC, Intel Xeon).", "r²SCAN stress of the doped cell in VASP (64 atoms): 2,456 s on 32 vCPUs (AMD EPYC).", "r²SCAN stress of the undoped cell in VASP (64 atoms): 1,134 s on 32 vCPUs (AMD EPYC).", "r²SCAN bands of the undoped cell in VASP (64 atoms): 1,264 s on 32 vCPUs (Intel Xeon).", "r²SCAN bands of the undoped cell with carriers in a uniform background in VASP (64 atoms): 1,247 s on 32 vCPUs (AMD EPYC).", "TASK bands of the doped cell in VASP (64 atoms): 2,283 s on 32 vCPUs (AMD EPYC).", "TASK bands of the undoped cell in VASP (64 atoms): 1,152 s on 32 vCPUs (Intel Xeon).", "TASK bands of the undoped cell with carriers in a uniform background in VASP (64 atoms): 2,470 s on 32 vCPUs (AMD EPYC).", "LAK bands of the doped cell in VASP (64 atoms): 1,834 s on 32 vCPUs (Intel Xeon).", "LAK bands of the undoped cell in VASP (64 atoms): 1,129 s on 32 vCPUs (AMD EPYC).", "LAK bands of the undoped cell with carriers in a uniform background in VASP (64 atoms): 803 s on 32 vCPUs (Intel Xeon)."]}